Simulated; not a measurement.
{"formula": "BaAgAu2", "space_group": "R-3m", "property": "optical response and colour of a metal", "method": {"name": "r²SCAN", "program": "dft", "known_error": "In our tests on 21 metals, its reflectance near 633 nm missed the measured one by 4 percentage points in the median, but by 19 to 28 in copper, TiN and AuAl₂, and in an earlier test by 38 in VN."}, "notes": ["The spectrum is that of independent particles, without local fields or spin–orbit coupling. The free electrons' damping isn't calculated, but taken as 0.1 eV. The transitions between bands are smeared by 0.1 eV, and their lifetimes, which would smooth peaks and dips, are left out.", "A reflectance is a flat surface's at normal incidence, and the colour is that of its mirror reflection in daylight. They and ε are means over polarisations. The film is free-standing and has that mean ε, and the sunlight is AM1.5G. The sphere is far smaller than the wavelength, and a value for a range is a mean over photon energy. The dip is the lowest clear local minimum from 390 to 750 nm, and its place is only rough.", "r²SCAN puts the filled d bands of Ag and Au too high, so any transitions from them begin too low, in a true metal by some tenths of an eV.", "The lowest plasmon is taken as the first energy at which ε₁ rises through zero with an ε₂ under 2, or under 5 if that zero is sharp. The strongest peak of energy loss can lie far higher."], "structure": {"cell": {"a": 4.746, "c": 16.275}, "sites": [["Ba", "3a", 0, 0, 0], ["Ag", "3b", 0, 0, 0.5], ["Au", "6c", 0, 0, 0.206]], "relaxed_in": "r²SCAN", "starting_structure": "a calculated one from the Alexandria database"}, "values": {"unscreened_plasma_energy_of_free_electrons_eV": 4.14, "least_unscreened_plasma_energy_over_polarisations_eV": 2.27, "polarisation_of_plasmon_and_onset": "across c", "lowest_plasmon_eV": 6.88, "interband_onset_eV": null, "reflectance_percent": {"450 nm": 39, "550 nm": 52, "633 nm": 59, "650 nm": 59}, "permittivity_at_633_nm": {"ε1": -7.5, "ε2": 13}, "dip_in_reflectance": {"wavelength_nm": 460, "reflectance_percent": 39}, "interband_ε2": {"0.5 eV": 7.6, "0.75 eV": 14, "1 eV": 28, "1.25 eV": 27, "1.5 eV": 23, "2 eV": 12, "3 eV": 8.0, "5 eV": 5.5}, "plasmonic_quality_−ε1/ε2_at_633_nm": 0.58, "colour_CIELAB": {"L*": 77, "a*": 3, "b*": 13, "C*": 13}, "sunlight_absorbed_by_an_opaque_piece_percent": 46, "daylight_through_a_10_nm_film_percent": 43, "width_of_hyperbolic_range_eV": 0.03, "absorption_of_a_small_sphere_in_water_um2_per_um3": {"400 to 700 nm": 24, "700 to 1350 nm": 5.4}, "mean_interband_ε2_from_800_to_2500_nm": 22}, "ground_state": {"method": "r²SCAN", "program": "dft", "energy_above_hull_meV_per_atom": 62, "magnetic_order": "none"}, "notes_on_the_results": {"notes": ["The free electrons' plasma energy is 4.14 eV (4.8 across c and 2.3 along c). The plasmon is given for light polarised across c, where the crystal conducts best. That polarisation's ε₁ first rises through zero at 0.77 eV, but with an ε₂ of 27 that is too damped to count as a plasmon. The lowest zero that is sharp, or has little loss, is the plasmon at 6.88 eV. By axis, the lowest plasmons are: 6.88 eV (a zero at 0.77 eV is too damped) across c and none under 8 eV (a zero at 0.53 eV is too damped) along c.", "Up to 8 eV, the mean ε₂ of the transitions between bands has local peaks of 28 at 1.2 eV and 5.9 at 5.2 eV. For light polarised across c, the ε₂ of the transitions between bands is already over 1 at 0.3 eV, the lowest energy that is looked at, so no onset is given. A clear window, in which it stays under 1 just above the plasmon, is looked for only where the plasmon lies under 5 eV.", "At 633 nm, by axis, ε is −12 + 14i across c and 0.89 + 10i along c. Depending on the polarisation, it reflects 68% across c and 41% along c, a contrast of 27 points.", "The absorption of a small sphere of it in water has no strong, clear peak between 0.5 and 5 eV, but rises to 74 μm² per μm³ by 5 eV. The sphere's plasmon needs ε₁ near −3.5 and a small ε₂.", "From 0.95 eV to 5.37 eV, ε₁ is negative for one polarisation and positive for another, and that is the widest of several such stretches. But to count as hyperbolic it has to be larger in size than ε₂ in both, and no such range is 0.05 eV wide. Within that stretch it comes nearest at 2.46 eV, where ε is −4.3 + 7.6i across c and 2.8 + 5.0i along c."]}, "run_times": {"this_property": ["r²SCAN single point with independent-particle optics (4 atoms, 675 k-points, 69 bands, k·p interpolation between the k-points): 37 s on 4 vCPUs (AMD EPYC)."]}}